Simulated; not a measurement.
{"formula": "La4Si2O7S3", "space_group": "I4_1/amd", "property": "vacancy", "of": {"defect": "O vacancy", "site": ["O", "8e", 0, 0.25, 0.1435], "charge": 0}, "method": {"name": "r²SCAN supercell, relaxed in a fixed cell", "program": "dft", "known_error": "In 25 pure metals the vacancy's energy was 0.3 eV from the measured one on average and up to 1.1 eV off, and O's in twelve oxides 0.8 eV and up to 1.9; no alloy or metallic compound was checked, and of magnetic compounds only two oxides, whose O vacancies were 0.3 and 0.9 eV too high."}, "notes": ["It is in a supercell of 64 atoms that repeats every 11.2 Å.", "In the compound the chemical potential of O is at most its element's, and wherever it is lower, the vacancy costs less by as much.", "Only the neutral defect was calculated, though in a crystal with a gap a charged one may cost less.", "An element's sites are numbered in the order in which the structure lists them.", "The remaining notes are on the crystal's structure and ground state.", "The gap in r²SCAN is typically 20 to 30% too narrow, by our tests."], "values": {"formation_energy_with_its_atom_put_in_its_element_eV": 5.89, "the_same_with_no_atom_moved_eV": 6.44, "element_as": "O₂ molecules", "change_of_net_moment_muB": 0.0}, "structure": {"origin_choice": 2, "cell": {"a": 12.159, "c": 14.443}, "sites": [["La", "16g", 0.1709, 0.4209, 0.875], ["La", "16h", 0, 0.0124, 0.3424], ["Si", "16h", 0, 0.1266, 0.0977], ["O", "8e", 0, 0.25, 0.1435], ["O", "16h", 0, 0.0264, 0.1742], ["O", "32i", 0.1164, 0.11, 0.044], ["S", "4a", 0, 0.75, 0.125], ["S", "4b", 0, 0.25, 0.375], ["S", "16f", 0.3506, 0, 0]], "relaxed_in": "r²SCAN", "starting_structure": "a measured one from the Crystallography Open Database"}, "ground_state": {"method": "r²SCAN", "program": "dft", "energy_above_hull_meV_per_atom": 0, "magnetic_order": "none"}, "notes_on_the_results": {"notes": ["Of the sites that DFT relaxed, the cheapest is O1.", "Relaxing moves the nearest atoms: 2 Si by 0.21 Å inwards. The only distance that shortens by 0.4 Å or more, to under 3.6 Å, is Si–Si, from 3.00 to 2.56 Å.", "The crystal's gap in r²SCAN is 2.98 eV, and the vacancy leaves no level deep in it, and no free electrons or holes. Its filled levels lie in the valence band or near it, so any electrons that it frees lie that low, which doesn't rule out a deep donor.", "A learned potential (PET-OMat) gave DFT its first guesses, and found no other low minimum by pushing the atoms around this vacancy. Also relaxed: O3, 0.04 eV higher (its largest move is Si's 0.21 Å and its highest filled level lies about 0.4 eV above the valence band); O2, 0.28 eV higher (its largest move is Si's 0.21 Å)."]}, "run_times": {"this_property": ["The learned potential PET-OMat, relaxations of a supercell with a vacancy (63 atoms, 3 defect positions): 61 s on 16 vCPUs (AMD EPYC).", "r²SCAN relaxation in a fixed cell, 4 runs (2×2×2 k-mesh): from 27 s (64 atoms, 6 steps) to 65 s (63 atoms, 7 steps) on 16 vCPUs (Intel Xeon), summing to 3.0 min.", "r²SCAN single point, 11 runs: from 11 s to 63 s (both of those: 63 atoms, 2×2×2 k-mesh, spin-polarised) on 16 vCPUs, summing to 6.1 min.", "r²SCAN single point, 2 runs (2×2×2 k-mesh): 18 s (64 atoms) and 39 s (63 atoms) on 4 vCPUs.", "Together these used 2.8 vCPU-hours.", "Its runs, timed or not, include those on the perfect crystal, but not any shared ones behind its element's energy."]}}